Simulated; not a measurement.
{"formula": "FeCoP", "space_group": "Pnma", "property": "thermal expansion", "method": {"name": "the quasi-harmonic approximation to first order (Grüneisen's relation), by finite displacements in r²SCAN", "program": "The DFT code for the forces and stresses, with our own scripts for the phonons and their sums", "known_error": "In our test of r²SCAN on 24 metals, mostly elements, the mean coefficient near 300 K was typically 10% from the measured one, and nine in ten were within 27%, while along an axis r²SCAN and PBEsol differed by up to 7 × 10⁻⁶/K in seven metals, and by 17 in a layered one."}, "notes": ["The phonons are frozen waves at 6 special wavevectors, in supercells of up to 48 atoms, with the crystal pulled and pushed by up to 0.8%.", "The modes and the stiffness are kept as at 0 K, so above 300 K a real crystal's coefficient usually rises further than these do.", "The full quasi-harmonic approximation, which lets the crystal soften as it swells, is no surer than the first order. Here the full approximation takes each frequency as a straight line in the strain. In our test on seven cubic crystals, a fifth to a third of its rise over the first-order value came from that simplification.", "The listed modes are at the volume of 0 K, and their Grüneisen parameters are for pressure from all sides. A single mode's is less sure than a group's, above all at a low frequency.", "In a metal the axes are much less sure than their mean.", "Left out are defects, melting and other changes of phase, and any anharmonicity beyond the modes' shift with strain.", "The spins are held in their order of 0 K at every temperature, so the change of volume as that order is lost, as in Invar, is left out too, as is their heat capacity.", "Heat's excitation of an ion's low-lying d or f levels isn't calculated, so where such levels are unequally filled the axes can be far off.", "In our test of r²SCAN on magnetic metals, the mean coefficient was 1% too high for Fe, 18% too high for Co, 19% too low for Ni (against values from memory), and 2.4 times the measured one for Cr, which is near its Néel point.", "A mean coefficient is over the directions, and at one temperature unless a range is named. The bulk moduli are Reuss's bound. Those at 0 and 300 K are the static lattice's at those temperatures' volumes, so they have only the softening that comes from swelling. The modes are grouped by frequency, and their Grüneisen parameters are weighted by heat capacity. Those, the thermal pressures and any compliances are at the volume of 0 K with zero-point motion, and the mean coefficient is the thermal pressure over three times the modulus there.", "Wavevectors q are in the reciprocal axes of the conventional cell.", "The remaining notes are on the crystal's structure and ground state.", "r²SCAN can give a metal moments that are too large, or that the real one lacks, and can choose the wrong order."], "caution": "Some of these results are doubtful; see the notes after them.", "structure": {"cell": {"a": 5.761, "b": 3.473, "c": 6.454}, "sites": [["Fe", "4c", 0.035, 0.25, 0.1608], ["Co", "4c", 0.1389, 0.25, 0.5655], ["P", "4c", 0.2613, 0.25, 0.8775]], "relaxed_in": "r²SCAN", "starting_structure": "a calculated one from the Materials Project"}, "values": {"mean_linear_expansion_at_300_K_1e-6_per_K": 14.5, "expansion_by_axis_at_300_K_1e-6_per_K": {"a": 30, "b": 5.2, "c": 8.7}, "thermal_pressure_by_axis_at_300_K_MPa_per_K": {"a": 7.3, "b": 6.0, "c": 8.0}, "compliances_at_0_K_per_TPa": null, "mean_linear_expansion_by_temperature_1e-6_per_K": {"100 K": 7.1, "200 K": 12.6, "300 K": 14.5, "400 K": 15.4, "500 K": 16.0, "700 K": null, "1000 K": null, "1300 K": null}, "mean_linear_expansion_from_300_to_1000_K_1e-6_per_K": null, "fully_quasi_harmonic_expansion_at_300_K_1e-6_per_K": 17.4, "electrons_part_of_expansion_1e-6_per_K": 0.4, "mean_gruneisen_parameter_at_300_K": 2.13, "mean_frequency_by_third_of_the_modes_cm-1": {"lowest": 161, "middle": 243, "highest": 399}, "gruneisen_parameter_by_third_of_the_modes": {"lowest": 2.6, "middle": 2.0, "highest": 1.5}, "part_of_mean_expansion_by_third_of_the_modes_1e-6_per_K": {"lowest": 6.5, "middle": 4.7, "highest": 2.9}, "thermal_pressure_at_300_K_MPa_per_K": 7.1, "zero_point_swelling_percent_of_volume": 0.81, "volume_at_300_K_Å3_per_atom": 10.94, "density_at_300_K_g_per_cm3": 7.38, "static_bulk_modulus_GPa": 177, "bulk_modulus_at_0_K_GPa": null, "bulk_modulus_at_300_K_GPa": null, "heat_capacity_at_constant_pressure_at_300_K_J_per_K_mol_atoms": 22.4, "specific_heat_at_300_K_J_per_g_K": 0.46, "electrons_part_of_heat_capacity_J_per_K_mol_atoms": 0.3, "calculated_wavevectors": [{"at": "q = (0, 0, 1/2)", "percent_of_zone": 12.5, "modes_as_cm-1_and_gruneisen_parameter": [[89, 1.5], [89, 1.5], [96, 1.8], [96, 1.8], [164, 1.7], [164, 1.7], [176, 2.68], [176, 2.68], [184, 2.82], [184, 2.82], [195, 3.2], [195, 3.2], [218, 2.69], [218, 2.69], [219, 2.77], [219, 2.77], [222, 2.1], [222, 2.1], [243, 1.83], [243, 1.83], [255, 2.02], [255, 2.02], [297, 1.64], [297, 1.64], [345, 1.62], [345, 1.62], [363, 1.77], [363, 1.77], [374, 1.39], [374, 1.39], [390, 1.51], [390, 1.51], [450, 1.38], [450, 1.38], [461, 1.24], [461, 1.24]]}, {"at": "q = (1/2, 0, 1/2)", "percent_of_zone": 12.5, "modes_as_cm-1_and_gruneisen_parameter": [[102, 3.4], [102, 3.4], [132, 2.7], [132, 2.7], [143, 2.0], [143, 2.0], [150, 2.4], [150, 2.4], [182, 2.3], [182, 2.3], [192, 2.48], [192, 2.48], [216, 3.03], [216, 3.03], [226, 2.55], [226, 2.55], [235, 2.05], [235, 2.05], [246, 1.63], [246, 1.63], [256, 2.0], [256, 2.0], [278, 1.5], [278, 1.5], [358, 1.98], [358, 1.98], [363, 1.38], [363, 1.38], [380, 1.43], [380, 1.43], [384, 1.47], [384, 1.47], [452, 1.33], [452, 1.33], [463, 1.26], [463, 1.26]]}, {"at": "q = (0, 1/4, 1/2)", "percent_of_zone": 25.0, "modes_as_cm-1_and_gruneisen_parameter": [[118, 1.8], [118, 1.8], [127, 1.7], [127, 1.7], [170, 2.9], [170, 2.9], [173, 2.83], [173, 2.83], [187, 2.79], [187, 2.79], [192, 3.82], [192, 3.82], [209, 2.22], [209, 2.22], [219, 1.89], [219, 1.89], [226, 2.16], [226, 2.16], [236, 1.78], [236, 1.78], [261, 1.67], [261, 1.67], [305, 1.64], [305, 1.64], [347, 1.58], [347, 1.58], [363, 1.84], [363, 1.84], [384, 1.46], [384, 1.46], [386, 1.45], [386, 1.45], [453, 1.37], [453, 1.37], [458, 1.28], [458, 1.28]]}, {"at": "q = (1/2, 1/4, 1/2)", "percent_of_zone": 25.0, "modes_as_cm-1_and_gruneisen_parameter": [[123, 3.8], [123, 3.8], [139, 2.2], [139, 2.2], [159, 1.8], [159, 1.8], [160, 1.9], [160, 1.9], [191, 2.91], [191, 2.91], [193, 3.51], [193, 3.51], [208, 2.3], [208, 2.3], [218, 2.15], [218, 2.15], [236, 1.91], [236, 1.91], [239, 2.14], [239, 2.14], [280, 1.66], [280, 1.66], [282, 1.64], [282, 1.64], [351, 1.97], [351, 1.97], [357, 1.54], [357, 1.54], [382, 1.46], [382, 1.46], [388, 1.52], [388, 1.52], [453, 1.33], [453, 1.33], [459, 1.33], [459, 1.33]]}, {"at": "q = (0, 1/2, 1/2)", "percent_of_zone": 12.5, "modes_as_cm-1_and_gruneisen_parameter": [[157, 2.6], [157, 2.6], [161, 2.4], [161, 2.4], [167, 1.6], [167, 1.6], [177, 2.57], [177, 2.57], [187, 2.09], [187, 2.09], [189, 4.17], [189, 4.17], [193, 3.36], [193, 3.36], [201, 1.65], [201, 1.65], [233, 1.47], [233, 1.47], [234, 2.19], [234, 2.19], [269, 1.96], [269, 1.96], [310, 1.56], [310, 1.56], [350, 1.82], [350, 1.82], [361, 1.75], [361, 1.75], [389, 1.35], [389, 1.35], [390, 1.32], [390, 1.32], [454, 1.3], [454, 1.3], [457, 1.38], [457, 1.38]]}, {"at": "q = (1/2, 1/2, 1/2)", "percent_of_zone": 12.5, "modes_as_cm-1_and_gruneisen_parameter": [[155, 3.7], [155, 3.7], [155, 3.7], [155, 3.7], [173, 2.81], [173, 2.81], [173, 2.81], [173, 2.81], [183, 1.99], [183, 1.99], [183, 1.99], [183, 1.99], [198, 1.89], [198, 1.89], [198, 1.89], [198, 1.89], [233, 2.23], [233, 2.23], [233, 2.23], [233, 2.23], [299, 1.58], [299, 1.58], [299, 1.58], [299, 1.58], [349, 1.82], [349, 1.82], [349, 1.82], [349, 1.82], [391, 1.42], [391, 1.42], [391, 1.42], [391, 1.42], [454, 1.34], [454, 1.34], [454, 1.34], [454, 1.34]]}]}, "ground_state": {"method": "r²SCAN", "program": "dft", "energy_above_hull_meV_per_atom": 0, "magnetic_order": "ferromagnetic"}, "notes_on_the_results": {"notes": ["As a check, a set that samples the zone more coarsely (2 special wavevectors, in supercells of up to 24 atoms) gives a mean coefficient of 14.8 × 10⁻⁶/K and a mean Grüneisen parameter of 2.16, both at 300 K. Along an axis the two sets' coefficients differ by up to 0.9 × 10⁻⁶/K. Both sets were chosen by the learned potential PET-OMat, which gives 8.9 × 10⁻⁶/K for the mean coefficient at 300 K, on a structure that the potential relaxed and DFT didn't.", "By 700 K its length along an axis has changed by over 1.7%, beyond which this first-order theory isn't trusted. At face value, and if the crystal stays solid, its mean coefficients in 10⁻⁶/K are 16.6 at 700 K, 17.2 at 1000 K, 17.7 at 1300 K and an average of 16.3 from 300 to 1000 K, none of which is counted as a result.", "In the coarser set of wavevectors, the Grüneisen parameters of the groups of modes differ by up to 0.08, and their mean frequencies by up to 1%.", "No mode at these wavevectors has a negative Grüneisen parameter.", "The bulk modulus changes far more steeply with the volume than a crystal's usually does. So only the static one is counted as a result, and the coefficients, which are divided by that at 0 K, are less sure.", "In DFT the crystal has no imaginary mode at the wavevectors that were calculated for these numbers, near the volume that zero-point motion gives it. The electrons are smeared by 0.25 eV, which can hide an instability that comes from states near the Fermi level. The crystal is stable throughout the zone in the learned potential PET-OMat, on a structure that the potential relaxed and DFT didn't.", "A separate calculation of its harmonic spectrum, by frozen waves, found no imaginary mode at its own wavevectors."]}, "run_times": {"this_property": ["The learned potential PET-OMat, relaxation, and quasi-harmonic phonons in supercells (12-atom unit cell): 2.3 min on 4 vCPUs (AMD EPYC).", "r²SCAN single point, 220 runs (spin-polarised): from 12 s (12 atoms, 450 k-points) to 12 min (48 atoms, 4×4×4 k-mesh) on 16 vCPUs, summing to 7.0 h.", "Together these used 112 vCPU-hours."]}}